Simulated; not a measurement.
{"formula": "KTlCrO4", "space_group": "Cmcm", "property": "effective masses", "method": {"name": "r²SCAN without spin–orbit coupling or phonons, as the bare bands' conductivity masses, averaged over each edge's carriers at 300 K", "program": "The DFT code and BoltzTraP2 26.3.1", "known_error": "In our tests against HSE06 with spin–orbit coupling, r²SCAN's mean masses were 8% off for the electrons of 12 semiconductors and 13% off for the holes of nine, which were mostly too light."}, "notes": ["A carrier's mass is the harmonic mean over directions.", "The distance to the next band is the least at one k-point, among the states within 0.1 eV of the edge.", "Spin–orbit coupling on its heavy atoms can change the masses markedly.", "Coordinates of k are in the reciprocal axes of the conventional cell.", "The remaining notes are on the crystal's structure and ground state.", "The gap in r²SCAN is typically 20 to 30% too narrow, by our tests."], "structure": {"cell": {"a": 6.254, "b": 10.216, "c": 8.075}, "sites": [["K", "4c", 0, 0.3094, 0.25], ["Tl", "4a", 0, 0, 0], ["Cr", "4c", 0, 0.6451, 0.25], ["O", "8f", 0, 0.2623, 0.5845], ["O", "8g", 0.2148, 0.5508, 0.25]], "relaxed_in": "r²SCAN", "starting_structure": "a calculated one from the Alexandria database"}, "values": {"electron_mass_mₑ": 1.1, "electron_masses_by_direction_mₑ": {"along a": 0.61, "along b": 1.7, "along c": 1.8}, "electron_density_of_states_mass_mₑ": 1.2, "effective_density_of_conduction_states_at_300_K_per_cm3": 3.1e+19, "conduction_bottom_at": "zone-boundary point k = (0, 1, 0)", "distance_to_the_next_conduction_band_eV": 0.26, "hole_mass_mₑ": 2.9, "hole_masses_by_direction_mₑ": {"along c": 1.2, "along a": 8.4, "along b": 8.6}, "hole_density_of_states_mass_mₑ": 4.3, "effective_density_of_valence_states_at_300_K_per_cm3": 2.3e+20, "valence_top_at": "Γ", "distance_to_the_next_valence_band_eV": 0.62}, "ground_state": {"method": "r²SCAN", "program": "dft", "energy_above_hull_meV_per_atom": 31, "magnetic_order": "none"}, "run_times": {"this_property": ["r²SCAN single point with band energies (14 atoms, 48 k-points, bands at 46 k-points): 7 s on 4 vCPUs (AMD EPYC).", "r²SCAN single point with band energies, 4 runs (14 atoms, 48 k-points): from 12 s (bands at 194 k-points) to 42 s (bands at 320 k-points) on 16 vCPUs (Intel Xeon), summing to 88 s.", "BoltzTraP2, band interpolation and Boltzmann transport (14 atoms, 6 bands, 448 irreducible k-points): 4 s on 4 vCPUs (AMD EPYC).", "Together these used 24 vCPU-minutes."]}}